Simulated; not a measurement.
{"formula": "Mg3ZnSe4", "space_group": "P-43m", "property": "quasiparticle band gap", "method": {"name": "G₀W₀ from r²SCAN, without phonons or spin–orbit coupling, but for the values that name the coupling", "program": "dft", "known_error": "In our tests on 44 semiconductors without heavy atoms, none an oxide, G₀W₀ from r²SCAN missed the measured band gap by 0.15 eV on average, and was more often too wide."}, "notes": ["For the gap with spin–orbit coupling, each band edge is moved as the coupling moves it in r²SCAN.", "Excitons absorb light below this gap: by some tens of meV in a covalent semiconductor, by up to several tenths of an eV in an oxide, and by 1 to 4 eV where molecular ions or separate groups, such as NO₂⁻ or VO₄³⁻, hold them.", "The DFT code gives the quasiparticle levels, and our own scripts extrapolate them in plane waves and k-points and interpolate them onto a denser mesh of k-points."], "values": {"band_gap_eV": 4.04, "gap_type": "direct", "valence_top_at": "Γ", "conduction_bottom_at": "Γ", "least_direct_gap_eV": 4.04, "numerical_error_eV": 0.06, "quasiparticle_weight_at_valence_top": 0.79, "quasiparticle_weight_at_conduction_bottom": 0.82, "gap_between_the_same_states_in_r²SCAN_eV": 2.84, "gap_between_the_same_states_with_bare_exchange_eV": 9.2, "band_gap_with_spin_orbit_eV": 3.92, "least_direct_gap_with_spin_orbit_eV": 3.92}, "structure": {"cell": {"a": 5.857}, "sites": [["Mg", "3c", 0, 0.5, 0.5], ["Zn", "1a", 0, 0, 0], ["Se", "4e", 0.2434, 0.2434, 0.2434]], "relaxed_in": "r²SCAN+rVV10", "starting_structure": "a calculated one from the Alexandria database"}, "ground_state": {"method": "r²SCAN+rVV10", "program": "dft", "energy_above_hull_meV_per_atom": 31, "band_gap_eV": 2.79, "magnetic_order": "none"}, "notes_on_the_results": {"notes": ["G₀W₀ starts from r²SCAN without rVV10, whose gap on this structure is 2.84 eV.", "On 32 k-points, with the screening and the empty bands cut off at 100 eV, G₀W₀'s gap is an unconverged 3.89 eV. Extrapolating the mesh, from 16 and 32 points, changes that by +0.04 eV. Extrapolating the basis, by runs with harder PAW files and cutoffs of up to 260 eV on a coarser mesh, and by a remainder that is fitted to higher cutoffs in small cells, changes it by +0.11 eV. The numerical error is about ±0.06 eV, mostly from the basis."]}, "run_times": {"this_property": ["G₀W₀@r²SCAN quasiparticle energies with their ground state, 6 runs (8 atoms): from 11 s (2 k-points, 509 bands, 100 eV screening cutoff) to 58 s (2 k-points, 1,970 bands, 260 eV screening cutoff) on 4 vCPUs (AMD EPYC), summing to 3.0 min.", "r²SCAN single point, 2 runs (8 atoms): 7 s (54 k-points) and 27 s (256 k-points) on 4 vCPUs.", "r²SCAN single point with band energies, 2 runs (8 atoms, 54 k-points): 4 s (bands at 2 k-points) and 9 s (bands at 19 k-points) on 4 vCPUs.", "r²SCAN+SOC single point with band energies (8 atoms, 54 k-points, with a search for the band edges over many further k-points): 3 s on one H100 GPU.", "Together these used 15 vCPU-minutes and 3 s of an H100."]}}